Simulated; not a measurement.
{"formula": "Ac(NO3)2Br", "space_group": "C2/c", "property": "spin–orbit splittings at the band edges", "method": {"name": "r²SCAN with spin–orbit coupling", "program": "dft", "known_error": "In our tests on 11 semiconductors with no atom heavier than tellurium, r²SCAN's split-off energies were typically 5% under the measured ones (in Carrier and Wei, arXiv:cond-mat/0403409), while its gaps are usually too narrow, and its spin splittings have had only one test against measurement (Sakano et al., arXiv:1205.3005)."}, "notes": ["The bands, and so the gap, were made self-consistent with spin–orbit coupling, with no atom moved.", "The crystal has an inversion, which with time reversal keeps every level twofold, so no band's spins are split.", "Coordinates of k are in the reciprocal axes of the conventional cell.", "The remaining notes are on the crystal's structure and ground state.", "The gap in r²SCAN is typically 20 to 30% too narrow, by our tests.", "With spin–orbit coupling a gap in r²SCAN is usually too narrow, so it needn't be nearer the real one than the gap without."], "caution": "Some of these results are doubtful; see the notes after them.", "values": {"r²SCAN_gap_without_the_coupling_eV": 3.37, "r²SCAN_gap_with_the_coupling_eV": 3.26, "valence_top_at": "Γ", "conduction_bottom_at": "near k = (0.25, 1, 0.42)", "valence_spin_splitting_meV": 0, "valence_spin_splitting_coefficient_α_eV_Å": 0, "conduction_spin_splitting_meV": 0, "conduction_spin_splitting_coefficient_α_eV_Å": 0}, "structure": {"cell": {"a": 6.244, "b": 11.637, "c": 8.845, "beta": 95.24}, "sites": [["Ac", "4e", 0, 0.0899, 0.25], ["N", "8f", 0.2467, 0.3692, 0.3476], ["Br", "4e", 0, 0.6286, 0.25], ["O", "8f", 0.1323, 0.2904, 0.3843], ["O", "8f", 0.1538, 0.0667, 0.5508], ["O", "8f", 0.2287, 0.1077, 0.7871]], "relaxed_in": "r²SCAN", "starting_structure": "a calculated one from the Alexandria database"}, "ground_state": {"method": "r²SCAN", "program": "dft", "energy_above_hull_meV_per_atom": 16, "magnetic_order": "none"}, "notes_on_the_results": {"notes": ["Without the coupling, the valence edge at Γ has three levels within 75 meV. With it, the second pair of levels there lies 74 meV lower than the first, and the third 238 meV lower. The closest fit to one threefold level has a split-off energy of 193 meV. That doesn't count as a value, since without the coupling another level lies only 93 meV beyond them, and may be among those pairs.", "Without the coupling, the conduction edge isn't a threefold level that lies clear of the other bands, so it gets no split-off energy."]}, "run_times": {"this_property": ["r²SCAN+SOC single point with band energies (20 atoms, 30 k-points, with a search for the band edges over many further k-points): 9.3 min on 16 vCPUs (Intel Xeon)."]}}